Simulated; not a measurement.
{"material": "amorphous Hf₆₇Si₂₇Ti₆ oxide", "nominal_atomic_percent": {"Hf": 22.33, "O": 66.67, "Si": 9.0, "Ti": 2.0}, "how_its_cells_were_made": "The learned potential PET-MAD-S 1.6 cooled 6 melts of about 100 atoms (starting temperature 4300 to 4500 K) at 94 to 99 K/ps, with its pressure corrected to DFT's, to 45% of their starting temperature, and then to 300 K in a few ps. VASP, in r²SCAN+rVV10 without spin, then relaxed each glass's atoms and volume at 0 K. Springs kept the hot anions from pairing. So fast a quench leaves more disorder than a real glass has, and the composition may really crystallise or unmix.", "cells": 6, "density": {"method": "The volume that VASP's r²SCAN+rVV10 gave after the learned potential's quench.", "known_error": "It was 4% from the measured density (root mean square) in 45 oxide glasses and dense films.", "g_per_cm3": 7.04}, "thermal_conductivity": {"method": "Calculated by the harmonic theory of Allen and Feldman, in r²SCAN+rVV10 without spin, by our plane-wave PAW DFT code. That relaxed each cell's atoms again at its volume, to 0.003 eV/Å, and found its force constants by perturbation theory, at 500 eV and Γ. They were interpolated to 4×4×4 wavevectors, with the long-ranged forces of the Born charges. A mode's diffusivity sums its couplings to the others by the heat flux, and we gave that sum's delta function a Gaussian's standard deviation of 1.2 meV, which is four spacings of the lower half of the modes. The modes have Bose–Einstein statistics, and the structure is frozen at every temperature. Anharmonicity, the long free paths of sound waves, any electrons' heat and a film's interfaces are left out.", "known_error": "It usually reads low, and it failed its check on films. For about 55 bulk oxide glasses at room temperature, it gave a median 0.8 of the measured value, and 0.65 to 1.1 for eight in ten. About a quarter of those were measured as diffusivities, which we multiplied by our own heat capacities. For 19 oxide and nitride films the median was 0.8 too, but that range was 0.5 to 1.6, and it predicted the changes between one laboratory's films no better than assuming none. In–Zn and In–Ga–Zn oxides read 0.45 to 0.75, and no oxide of Hf or Zr could be checked. Other temperatures are nearly unchecked, and the cold values can be much lower still, as Si₃N₄'s was at 100 K.", "numerical_tests": "In tests on three to fourteen oxide cells each, other k-points, a higher cutoff or HSE06 moved the value at 300 K by under 2%. Twice the atoms moved Al₂O₃'s by 2%, and SiO₂'s by −1 ± 8%. VASP's force constants, with our own sum, agreed within 3% in two cells.", "cautions": ["Some of these results are doubtful; see the notes after them."], "at_300_k_w_per_m_k": 0.689, "its_standard_error_over_the_cells": 0.01, "by_cell_at_300_k_w_per_m_k": {"1": 0.689, "2": 0.683, "3": 0.667, "4": 0.743, "5": 0.704, "6": 0.648}, "thermal_diffusivity_at_300_k_mm2_per_s": 0.299, "by_temperature_w_per_m_k": {"100 K": 0.343, "150 K": 0.47, "200 K": 0.565, "250 K": 0.636, "300 K": 0.689, "400 K": 0.758, "500 K": 0.798, "600 K": 0.824}, "notes_on_the_results": {"cautions": ["In cell 5, some interpolated modes away from Γ are imaginary, and are left out."]}}, "minimum_thermal_conductivity": {"method": "Cahill and Pohl's formula, for comparison, with the speeds of sound from Voigt's averages of VASP's r²SCAN+rVV10 elastic constants. For those a learned potential proposed how the ions follow a strain.", "known_error": "For about 75 oxides and nitrides, the value at 300 K was a median 1.0 times the measured one, and 0.7 to 1.6 for eight in ten. Such cells' Young's moduli average about a fifth under the measured ones, so the speeds are probably a tenth low.", "longitudinal_and_transverse_speeds_km_per_s": [4.68, 2.52], "at_300_k_w_per_m_k": 0.9, "at_high_temperature_w_per_m_k": 0.99}, "thermodynamics": {"method": "Our harmonic sums over the same r²SCAN+rVV10 modes of our DFT code, at constant volume.", "known_error": "They weren't checked against measurements. They leave out anharmonicity, expansion, the glass transition and the configurational entropy.", "heat_capacity_j_per_g_k": {"100 K": 0.134, "150 K": 0.201, "200 K": 0.254, "250 K": 0.296, "300 K": 0.328, "400 K": 0.371, "500 K": 0.398, "600 K": 0.415}, "vibrational_entropy_at_300_k_j_per_k_and_mole_of_atoms": 18.6, "zero_point_energy_mev_per_atom": 77.8}, "vibrations": {"method": "Our sums over the same harmonic r²SCAN+rVV10 modes and Allen–Feldman diffusivities of our DFT code, with the cells pooled. A participation ratio is 1 where all atoms share a mode's energy equally.", "known_error": "They weren't checked against measurements. In four cells of various glasses, VASP's wavenumbers agreed within about 5 cm⁻¹ (root mean square). So small a cell describes the lowest band poorly, and overstates a localised mode's participation ratio.", "columns": ["per cent of the modes", "their mean diffusivity in mm²/s", "per cent of the conductivity at 300 K", "their mean participation ratio at Γ", "per cent of the infrared intensity at Γ, by the Born charges of every cell"], "by_wavenumber_per_cm": {"0 to 100": [9.0, 0.52, 21.9, 0.2, 0.6], "100 to 200": [17.0, 0.334, 25.7, 0.29, 3.7], "200 to 300": [14.4, 0.248, 15.0, 0.36, 10.0], "300 to 400": [13.4, 0.257, 12.9, 0.35, 15.8], "400 to 500": [12.4, 0.245, 9.9, 0.31, 16.9], "500 to 600": [10.4, 0.242, 6.9, 0.29, 13.7], "600 to 700": [6.9, 0.278, 4.3, 0.23, 8.1], "700 to 800": [4.8, 0.177, 1.6, 0.16, 5.7], "800 to 900": [4.3, 0.143, 0.8, 0.11, 8.1], "900 to 1000": [3.8, 0.155, 0.6, 0.1, 8.5], "1000 to 1100": [2.9, 0.143, 0.3, 0.08, 6.4], "1100 to 1200": [0.7, 0.141, 0.1, 0.03, 2.2], "1200 to 1300": [0.1, 0.066, 0.0, 0.02, 0.2]}}, "dielectric_response": {"method": "Perturbation theory in r²SCAN+rVV10 by our DFT code, on a shifted 2×2×2 mesh, with the ions' part from the harmonic modes at Γ. One soft mode can dominate that part in a cell, so these are medians over every cell.", "known_error": "These weren't themselves checked against measurements. In 356 oxide cells both constants were a median 2% above those of a method in VASP, whose static constant erred by about 25% against measured oxides. That one was 1.6 to 1.8 times too high for five of nine films with much La or Zr, and only 0.4 to 0.6 of the four highest measured constants, those of Nb₂O₅, SrTa₂O₆, LaLuO₃ and a bismuth borate.", "electronic_dielectric_constant": 3.72, "static_dielectric_constant": 13.9, "mean_born_charges_e": {"Hf": 4.84, "O": -2.24, "Si": 3.59, "Ti": 4.5}}, "run_times": ["r²SCAN+rVV10 relaxation, perturbation theory with a field and Allen–Feldman sums in our DFT code, 6 runs (99 to 102 atoms): 749 to 903 s each on 16 vCPUs (AMD EPYC)."]}